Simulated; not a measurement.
{"formula": "SrSeO3", "space_group": "P2_1/c", "property": "relaxed structure and formation energy", "method": {"name": "r²SCAN+rVV10", "program": "dft", "known_error": "On layered crystals in our tests, it missed measured formation enthalpies by 0.08 eV per atom and volumes by 1.9% on average. Its competing phases and elements may have used any of our builds. Put on one zero, their energies agreed within 0.13 meV per atom in nine of ten, but about one magnetic run in fifty ended in another state."}, "notes": ["A learned potential took the relaxation's first steps, and DFT finished it. No distortion of lower symmetry was looked for, except any that an order of spins or orbitals brings, so the crystal may be unstable against one.", "The hull is built from a list of measured and predicted phases of these elements, in the same method. Most of those were relaxed by a learned potential and then loosely by DFT, which in a few left the potential's cell as it was.", "A label such as O1 counts that element's sites, in the structure's order.", "The gap in r²SCAN+rVV10 is typically 20 to 30% too narrow, by our tests."], "caution": "Some of these results are doubtful; see the notes after them.", "structure": {"cell": {"a": 5.706, "b": 6.486, "c": 8.132, "beta": 95.38}, "sites": [["Sr", "4e", 0.1454, 0.215, 0.1746], ["Se", "4e", 0.3424, 0.6927, 0.0823], ["O", "4e", 0.0966, 0.6584, 0.5973], ["O", "4e", 0.3539, -0.0628, 0.7657], ["O", "4e", 0.2296, 0.5087, 0.9479]], "relaxed_in": "r²SCAN+rVV10", "before_relaxation": {"source": "a calculated one from the Alexandria database", "space_group": "P2_1/c", "cell": {"a": 6.711, "b": 6.825, "c": 8.857, "beta": 101.31}, "sites": [["Sr", "4e", 0.0673, 0.1648, 0.1996], ["Se", "4e", 0.3072, 0.6563, 0.0955], ["O", "4e", 0.1062, 0.6744, 0.5855], ["O", "4e", 0.2395, 0.0113, 0.723], ["O", "4e", 0.2399, 0.5522, 0.9174]]}}, "values": {"formation_energy_eV_per_atom": -2.04, "energy_above_hull_meV_per_atom": 71, "cohesive_energy_eV_per_atom": 4.68, "band_gap_eV": 4.83, "gap_is_direct": false, "least_direct_gap_eV": 4.86, "density_g_per_cm3": 4.76, "volume_Å3_per_atom": 14.98, "magnetic_order": "none", "dimensions_of_bonding": 3, "is_polar": false, "nearest_neighbours_Å": {"Se–O": 1.7, "Sr–O": 2.51}, "neighbours": {"Sr": "9 O at 2.51 to 3.10 Å and 3 Se (2 at 3.37 and 1 at 3.40 Å) [2 more Se at 3.56 to 3.67 Å]", "Se": "3 O (1 at 1.70, 1 at 1.71 and 1 at 1.72 Å) and 3 Sr (2 at 3.37 and 1 at 3.40 Å)", "O1": "1 Se at 1.72 Å and 3 Sr (1 at 2.51, 1 at 2.52 and 1 at 2.55 Å)", "O2": "1 Se at 1.71 Å and 3 Sr (1 at 2.62, 1 at 3.02 and 1 at 3.10 Å)", "O3": "1 Se at 1.70 Å and 3 Sr (1 at 2.66, 1 at 2.72 and 1 at 2.90 Å)"}, "shortest_distances_of_other_pairs_Å": {"Sr–Sr": 3.89}, "lowest_mixture_of_other_formulas": [{"formula": "Sr2(Se2O5)(SeO3)", "space_group": "P-1", "share_of_atoms": 0.709, "formation_energy_eV_per_atom": -1.804, "structure_is_by_analogy": true}, {"formula": "Sr3SeO6", "space_group": "Cc", "share_of_atoms": 0.273, "formation_energy_eV_per_atom": -2.398, "structure_is_by_analogy": true}, {"formula": "SrSe", "space_group": "Fm-3m", "share_of_atoms": 0.018, "formation_energy_eV_per_atom": -2.388, "structure_is_from": "the Materials Project"}], "energy_above_that_mixture_meV_per_atom": -63}, "measured": ["Measured on SrSeO3 (phase not stated): formation enthalpy -250.4 kcal/mol (298 K).", "Measured on SrSeO3 (phase not stated): formation enthalpy -250.4 kcal/mol, or -2.172 eV/atom (298 K).", "Measured on SrSeO3 (P21/m): volume 15.29 Å³/atom (295 K, diffraction)."], "notes_on_the_results": {"notes": ["The crystal's relaxation moved far from the starting structure.", "Through its 9 O, Sr shares faces with 2 Sr, edges with 4 Sr and 3 Se, and corners with 4 Sr and 3 Se. Through its 3 O, Se shares edges with 3 Sr, and corners with 3 Sr.", "The crystal's strongest bonds, judged by their lengths, formed layers before its relaxation, and now form a three-dimensional network. A bond that joins them, Sr–O, has shortened from 4.72 to 3.02 Å.", "The formation energy is relative to fcc Sr (ferromagnetic in r²SCAN+rVV10, unlike the real metal; the moments lower that metal by about 8 meV per Sr atom), trigonal Se and O₂ molecules.", "The crystal lies 71 meV per atom above another structure of this formula, a measured one (COD 2213989) in space group P2_1/m. That structure has a formation energy of −2.110 eV per atom and 15.0 Å³ per atom, and is listed with 10 atoms in its primitive cell. On its own mesh of k-points, that structure's gap is 4.2 eV in r²SCAN+rVV10.", "No moments survive from a start with parallel spins.", "The band gap is indirect, from the zone-boundary point k = (0.5, 0, 0) to Γ. The least direct gap lies at the zone-boundary point k = (0.5, 0, 0). Here k is in the reciprocal axes of the conventional cell."]}, "run_times": {"relaxation_and_ground_state": ["The learned potential PET-MAD, first guess at the structure, which DFT may not use (20 atoms): 14 s on 4 vCPUs (AMD EPYC).", "r²SCAN+rVV10 single point, 2 runs (20 atoms): 8 s (126 k-points) and 14 s (24 k-points, spin-polarised) on 16 vCPUs.", "r²SCAN+rVV10 relaxation, 2 runs (20 atoms): 8 s (36 k-points, 2 steps) and 20 s (24 k-points, 12 steps) on 16 vCPUs (Intel Xeon).", "r²SCAN+rVV10 single point with band energies (20 atoms, 36 k-points, bands at 94 k-points): 18 s on 16 vCPUs (Intel Xeon).", "r²SCAN+rVV10 single point with band energies (20 atoms, 36 k-points, bands at 10 k-points): 28 s on 4 vCPUs (Intel Xeon).", "Together these used 21 vCPU-minutes."]}}